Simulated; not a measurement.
{"material": "amorphous Zr₇₀Ti₃₀ oxide", "family": "amorphous high-κ oxides", "design": {"base": "Zr", "second": "Ti", "second_percent": 30, "third": null, "third_percent": 0, "fourth": null, "fourth_percent": 0, "nitrogen": 0}, "nominal_atomic_percent": {"O": 66.67, "Ti": 10.0, "Zr": 23.33}, "method": "One cell of this glass, which learned potentials quenched from the melt and DFT then relaxed. One cell's values scatter about the glass's. Springs kept the hot anions from pairing. So fast a quench leaves more disorder than a real glass has, and the composition may really crystallise or unmix. VASP then calculated the cells in r²SCAN+rVV10 at one k-point, without spin. A cell counts as relaxed if no force is over 0.15 eV/Å. A learned potential proposes how the ions follow a strain or a field, and directions in which it slides are pinned. That can leave one cell's modulus a fifth too high. The moduli are Voigt's averages, an upper bound. Neighbours are counted within 1.32 times the cation's usual distance to its three nearest anions, and their means are over the cations. The mean bond length averages each kind of bond's median. The formation energy is from the elements' crystals and molecules, whose runs had their own cutoff and k-meshes, with no correction. The electrons' responses are plain r²SCAN's. The spectrum is of independent electrons on a finer mesh, with the empty bands raised by HSE06's shift. Tauc's line is fitted where α is 30,000 to 200,000 per cm, and no gap is given where it ends well below the cells' lowest transitions. The index is at 633 nm, from ε∞ in a finite field, with that spectrum's dispersion.", "check_against_measurements": {"summary": "Against measurements on dense films and bulk glasses of oxides and oxynitrides, this method's mean error, and its root-mean-square error in a change, were: density 1% low and 5% (45 cases); Young's modulus 18% low and 21% (29 cases); index 1% high and 3% (34 cases); dielectric constant κ 3% low and 37% (76 cases); Tauc gap 13% low and 23% (31 cases, and 1 with no value). Over amorphous materials of all sorts, they were 1% high and 2% for 50 bond lengths, and 1% high and 13% for 53 coordination numbers. No formation energy or thermal conductivity was compared.", "properties": {"density": {"bar": "met", "least_change_taken_as_resolved": "12%"}, "Young's modulus": {"bar": "missed, with an error in a change of 21% (23% among films), against a bar of 11% and 64% for predicting no change", "least_change_taken_as_resolved": "26%"}, "refractive index": {"bar": "missed, with an error in a change of 4.1% among films, against a bar of 3.5% and 19% for predicting no change", "least_change_taken_as_resolved": "7%"}, "dielectric constant κ": {"bar": "missed, with an error in a change of 37% (45% among films), against a bar of 15% and 90% for predicting no change", "least_change_taken_as_resolved": "57%"}, "Tauc gap": {"bar": "missed, with an error in a change of 23%, against a bar of 9% and 39% for predicting no change", "least_change_taken_as_resolved": "26%"}, "mean bond length": {"bar": "missed, with an error in a change of 2.7% among films, against a bar of 2% and 22% for predicting no change", "least_change_taken_as_resolved": "4%"}, "mean coordination number": {"bar": "missed, with an error in a change of 13% (15% among films), against a bar of 10% and 69% for predicting no change", "least_change_taken_as_resolved": "17%"}}}, "known_limit": "In the comparison with measurements, five of nine films with much La or Zr had a calculated κ of 1.6 to 1.8 times the measured one, though two of LaLuO₃ had a third too little. So a rise in κ that comes from adding either may not be real.", "atoms_in_the_cell": {"O": 66, "Ti": 10, "Zr": 23}, "density_g_per_cm3": 4.979, "youngs_modulus_gpa": 131.762, "mean_coordination": 6.273, "mean_bond_length_angstrom": 2.088, "formation_energy_ev_per_atom": -3.548, "static_dielectric_constant": 25.393, "refractive_index": 2.243, "tauc_gap_ev": 4.462, "bulk_modulus_gpa": 119.075, "shear_modulus_gpa": 50.078, "electronic_dielectric_constant": 4.824, "hse06_gap_between_levels_at_gamma_ev": 4.478, "failures": [], "structure_from_the_learned_potential": {"cubic_cell_side_angstrom": 10.678, "positions_angstrom": {"O": [[9.135, 9.329, 0.836], [0.907, 5.271, 1.646], [6.469, 2.766, 7.044], [5.517, 0.303, 10.638], [0.817, 0.111, 1.745], [9.655, 10.552, 7.021], [0.773, 1.34, 8.611], [7.592, 0.697, 1.437], [3.868, 9.465, 1.158], [2.356, 2.723, 7.41], [7.524, 7.365, 4.063], [9.219, 6.405, 6.739], [5.912, 3.948, 0.294], [9.821, 4.725, 3.323], [6.707, 8.651, 0.289], [8.734, 3.878, 0.573], [5.273, 1.935, 5.012], [6.857, 10.632, 8.17], [4.95, 4.091, 3.576], [6.147, 5.719, 8.785], [1.474, 10.29, 6.838], [3.738, 5.16, 7.804], [8.398, 4.287, 8.521], [6.536, 7.712, 6.694], [9.826, 8.532, 5.458], [4.768, 7.933, 9.082], [10.494, 1.082, 4.707], [7.536, 6.379, 1.178], [5.478, 5.255, 5.809], [2.828, 1.599, 0.231], [2.009, 9.082, 4.403], [3.156, 4.257, 0.671], [9.989, 6.392, 10.079], [7.487, 3.248, 3.27], [0.276, 8.156, 8.025], [2.102, 9.932, 9.475], [2.038, 3.019, 2.924], [2.83, 4.683, 5.233], [7.547, 9.687, 5.69], [5.186, 9.974, 5.346], [6.209, 9.328, 2.897], [9.549, 0.662, 10.103], [8.741, 9.026, 8.959], [4.178, 0.486, 7.406], [9.021, 9.935, 3.303], [8.011, 1.437, 5.167], [0.368, 3.62, 5.339], [0.379, 4.608, 8.165], [0.432, 3.178, 10.557], [3.263, 8.232, 6.681], [0.649, 6.562, 4.639], [5.095, 1.97, 1.91], [2.943, 5.909, 2.995], [8.4, 4.388, 5.425], [4.738, 7.369, 4.55], [7.514, 2.15, 9.794], [9.572, 7.168, 2.563], [2.085, 6.624, 9.838], [3.712, 0.222, 3.106], [4.483, 2.658, 9.221], [1.939, 7.905, 1.315], [1.541, 6.302, 7.028], [2.514, 1.404, 5.146], [9.844, 2.051, 2.252], [4.295, 6.743, 0.712], [9.697, 2.58, 7.255]], "Ti": [[4.251, 5.559, 4.36], [9.481, 0.131, 1.813], [6.134, 8.518, 4.662], [9.44, 4.474, 7.088], [4.264, 2.924, 0.365], [9.19, 10.493, 5.163], [2.568, 5.984, 1.163], [5.267, 10.625, 1.668], [2.283, 4.565, 7.08], [0.589, 6.432, 8.815]], "Zr": [[7.512, 10.441, 10.036], [9.575, 5.611, 1.179], [0.016, 10.097, 8.749], [6.325, 0.667, 6.459], [6.439, 3.616, 5.104], [6.364, 3.643, 8.842], [3.169, 8.403, 10.223], [2.23, 9.513, 2.462], [9.27, 6.43, 4.513], [7.282, 2.742, 1.326], [6.035, 6.76, 10.498], [0.768, 1.667, 6.47], [9.605, 2.64, 9.393], [4.802, 6.912, 7.304], [3.247, 10.259, 5.746], [2.944, 1.226, 8.795], [7.878, 8.26, 2.056], [3.79, 2.168, 3.726], [9.366, 2.787, 4.183], [8.452, 8.358, 7.119], [1.196, 8.019, 6.09], [1.242, 4.848, 3.737], [1.156, 2.176, 1.322]]}}, "structure_relaxed_by_dft": {"cubic_cell_side_angstrom": 10.66, "positions_angstrom": {"O": [[9.116, 9.289, 0.829], [0.918, 5.298, 1.671], [6.46, 2.7, 7.035], [5.471, 0.254, 10.544], [0.817, 0.114, 1.723], [9.625, 10.492, 7.001], [0.741, 1.394, 8.639], [7.537, 0.663, 1.415], [3.865, 9.409, 1.151], [2.367, 2.715, 7.399], [7.475, 7.325, 4.046], [9.192, 6.421, 6.754], [5.897, 4.004, 0.259], [9.812, 4.711, 3.311], [6.699, 8.616, 0.279], [8.686, 3.859, 0.554], [5.285, 1.88, 4.974], [6.943, 10.417, 8.083], [4.952, 4.048, 3.583], [6.138, 5.705, 8.711], [1.477, 10.359, 6.919], [3.712, 5.18, 7.82], [8.361, 4.289, 8.522], [6.557, 7.735, 6.688], [9.791, 8.521, 5.427], [4.79, 7.903, 9.04], [10.49, 1.071, 4.707], [7.527, 6.348, 1.179], [5.499, 5.182, 5.831], [2.822, 1.627, 0.232], [2.029, 9.094, 4.422], [3.12, 4.298, 0.657], [9.966, 6.357, 10.058], [7.486, 3.23, 3.244], [0.306, 8.163, 7.994], [2.103, 9.943, 9.489], [2.034, 3.021, 2.92], [2.84, 4.658, 5.243], [7.521, 9.685, 5.585], [5.151, 9.942, 5.341], [6.157, 9.275, 2.889], [9.541, 0.681, 10.15], [8.827, 9.006, 9.011], [4.227, 0.497, 7.436], [9.002, 9.928, 3.268], [8.006, 1.461, 5.164], [0.39, 3.599, 5.31], [0.368, 4.586, 8.178], [0.401, 3.243, 10.582], [3.205, 8.243, 6.741], [0.634, 6.554, 4.626], [5.103, 1.994, 1.843], [2.982, 5.907, 3.011], [8.404, 4.392, 5.416], [4.717, 7.315, 4.734], [7.466, 2.115, 9.753], [9.543, 7.146, 2.568], [2.068, 6.656, 9.801], [3.701, 0.265, 2.996], [4.461, 2.68, 9.208], [1.939, 7.896, 1.319], [1.493, 6.262, 6.987], [2.532, 1.377, 5.145], [9.824, 2.039, 2.244], [4.286, 6.735, 0.681], [9.663, 2.593, 7.236]], "Ti": [[4.257, 5.515, 4.389], [9.472, 0.129, 1.755], [6.123, 8.504, 4.656], [9.406, 4.513, 7.101], [4.238, 2.989, 0.365], [9.187, 10.467, 5.114], [2.559, 6.041, 1.194], [5.248, 10.602, 1.608], [2.271, 4.559, 7.097], [0.572, 6.443, 8.791]], "Zr": [[7.513, 10.392, 10.009], [9.558, 5.57, 1.182], [0.046, 10.096, 8.762], [6.316, 0.638, 6.447], [6.458, 3.554, 5.083], [6.329, 3.636, 8.802], [3.197, 8.386, 10.159], [2.228, 9.516, 2.466], [9.227, 6.421, 4.522], [7.232, 2.724, 1.306], [6.037, 6.708, 10.461], [0.759, 1.69, 6.477], [9.587, 2.66, 9.38], [4.832, 6.891, 7.239], [3.24, 10.224, 5.844], [2.94, 1.237, 8.806], [7.858, 8.237, 2.052], [3.776, 2.157, 3.726], [9.365, 2.782, 4.161], [8.433, 8.461, 7.139], [1.177, 7.993, 6.059], [1.249, 4.845, 3.738], [1.147, 2.193, 1.316]]}}, "run_times": ["melt and quench on the learned potential PET-MAD-S 1.6 (with VASP's single points, to correct its pressure), 6 runs (99 to 102 atoms): 5,147 to 8,350 s each on 4 vCPUs (AMD EPYC, Intel Xeon).", "r²SCAN+rVV10 relaxation in VASP, 6 runs (99 to 102 atoms): 471 to 977 s each on 16 vCPUs (AMD EPYC, Intel Xeon).", "r²SCAN response to a field in VASP, 4 runs (99 to 102 atoms): 1,014 to 2,519 s each on 16 vCPUs (AMD EPYC, Intel Xeon).", "r²SCAN+rVV10 force constants in VASP, 4 runs (99 to 102 atoms): 714 to 837 s each on 16 vCPUs (AMD EPYC).", "r²SCAN+rVV10 elastic constants in VASP, 6 runs (99 to 102 atoms): 895 to 1,603 s each on 16 vCPUs (AMD EPYC, Intel Xeon).", "HSE06 levels in VASP, 4 runs (99 to 102 atoms): 207 to 329 s each on 16 vCPUs (AMD EPYC, Intel Xeon).", "r²SCAN optical spectrum in VASP, 4 runs (99 to 102 atoms): 570 to 975 s each on 16 vCPUs (AMD EPYC, Intel Xeon)."]}